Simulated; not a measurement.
{"formula": "NdAl3(BO3)4", "space_group": "R32", "property": "elastic stiffness", "method": {"name": "r²SCAN, from the stresses under strains of about 1% with the atoms relaxed, at 0 K", "program": "our DFT code", "known_error": "In our tests of r²SCAN on semiconductors and insulators without moments, the bulk modulus was typically 6% from the measured one (167 crystals), and the shear modulus 4%, mostly too high (57)."}, "notes": ["The constants are the independent ones, in Voigt's notation, with x along a and y in the plane of a and b.", "The first three moduli are a polycrystal's, as Hill's means of Reuss's and Voigt's bounds, and they give the sound speeds and the Debye temperature. The hydrostatic bulk modulus is a single crystal's, in the limit of zero pressure. The minimum conductivity is Cahill's estimate of what vibrations alone would carry in the same solid fully disordered, at high temperature, and isn't the crystal's.", "An elastically stable crystal can still have unstable vibrations.", "With 4f held in the core, any softening from those electrons' order or their response to a strain is left out. In our tests on 19 such crystals of trivalent lanthanides, eight of them elements, the bulk modulus was typically 4% from the measured one.", "The remaining notes are on the crystal's structure and ground state.", "Nd is calculated as trivalent, with its 4f electrons held in the core, so their moment and levels are left out. Its PAW file is pslibrary's, regenerated with an added f projector that was set by agreement with VASP.", "The gap in r²SCAN is usually too narrow, but the 4f levels that are left out, above all Pr's and Tb's, can really lie inside a wide gap, and make the real one narrower still."], "structure": {"cell": {"a": 9.34, "c": 7.308}, "sites": [["Nd", "3a", 0, 0, 0], ["Al", "9d", 0.4437, 0, 0], ["B", "3b", 0, 0, 0.5], ["B", "9e", 0.5588, 0, 0.5], ["O", "9e", 0.1487, 0, 0.5], ["O", "9e", 0.4101, 0, 0.5], ["O", "18f", 0.0339, 0.8133, 0.1927]], "relaxed_in": "r²SCAN", "starting_structure": "a calculated one from the Materials Project"}, "values": {"bulk_modulus_GPa": 201, "shear_modulus_GPa": 86.7, "young_modulus_GPa": 227, "poisson_ratio": 0.31, "elastically_stable": true, "elastic_constants_GPa": {"C11": 400, "C12": 210, "C13": 104, "C33": 257, "C44": 74.5, "C14": 22.6}, "density_g_per_cm3": 4.15, "hydrostatic_bulk_modulus_GPa": 191, "bulk_modulus_bounds_GPa": [191, 211], "shear_modulus_bounds_GPa": [82.0, 91.4], "universal_anisotropy_index": 0.67, "bulk_over_shear_modulus": 2.32, "young_moduli_along_x_y_z_GPa": [264, 264, 221], "linear_compressibilities_along_x_y_z_per_TPa": [1.13, 1.13, 2.97], "longitudinal_sound_speed_km_per_s": 8.73, "transverse_sound_speed_km_per_s": 4.57, "mean_sound_speed_km_per_s": 5.11, "debye_temperature_K": 726, "minimum_lattice_thermal_conductivity_W_per_m_K": 2.3}, "measured": ["Measured: density 4.15 g/cm³ (huntite, from lattice constants)."], "ground_state": {"method": "r²SCAN", "program": "our DFT code", "energy_above_hull_meV_per_atom": 0, "magnetic_order_without_4f_moments": "none"}, "run_times": {"this_property": ["Our DFT code, r²SCAN relaxation in a fixed cell for the elastic constants, 4 runs (20 atoms, 100 k-points, 5 steps): 12 to 20 s each on 16 vCPUs (AMD EPYC), summing to 65 s.", "Our DFT code, r²SCAN relaxation in a fixed cell for the elastic constants (20 atoms, 100 k-points, 2 steps): 26 s on 4 vCPUs (Intel Xeon Platinum 8259CL).", "Together these used 19 vCPU-minutes."]}}